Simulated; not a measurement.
{"formula": "SrCeGe2O7", "space_group": "C2", "property": "band gap", "method": {"name": "HSE06, without phonons or spin–orbit coupling, but for the values that name the coupling", "program": "dft", "known_error": "In our three tests on gaps that end in an empty f level, HSE06 without spin–orbit coupling lay 0 to 1.1 eV above the measured optical gap."}, "notes": ["Coordinates of k are in the reciprocal axes of the conventional cell."], "values": {"band_gap_eV": 4.09, "gap_type": "direct", "valence_top_at": "zone-boundary point k = (0, 0, 0.5)", "conduction_bottom_at": "zone-boundary point k = (0, 0, 0.5)", "least_direct_gap_eV": 4.09, "band_gap_with_spin_orbit_eV": 4.0}, "structure": {"cell": {"a": 7.353, "b": 9.342, "c": 4.942, "beta": 100.55}, "sites": [["Sr", "2a", 0, 0, 0], ["Ce", "2a", 0, 0.602, 0], ["Ge", "4c", 0.2153, 0.2823, 0.4233], ["O", "2b", 0, 0.2222, 0.5], ["O", "4c", 0.124, 0.7887, 0.2714], ["O", "4c", 0.1979, 0.4415, 0.2347], ["O", "4c", 0.2319, 0.6392, 0.7789]], "relaxed_in": "r²SCAN", "starting_structure": "a calculated one from the Alexandria database"}, "ground_state": {"method": "r²SCAN", "program": "dft", "energy_above_hull_meV_per_atom": 41, "band_gap_eV": 2.45, "magnetic_order": "none"}, "notes_on_the_results": {"notes": ["The gap with spin–orbit coupling is HSE06's, less the 0.09 eV that the coupling takes from the gap in r²SCAN on this structure."]}, "run_times": {"this_property": ["HSE06 single point with band energies (11 atoms, 60 k-points, bands at 5 k-points): 2.2 min on 16 vCPUs (AMD EPYC).", "r²SCAN+SOC single point with band energies (11 atoms, 60 k-points, with a search for the band edges over many further k-points): 23 s on 16 vCPUs (Intel Xeon).", "Together these used 42 vCPU-minutes.", "Of these, the runs added for a study of the band edges with spin–orbit coupling (methods run: r²SCAN+SOC) used 6.1 vCPU-minutes.", "A calculation may also rest on runs that weren't added for it."]}}